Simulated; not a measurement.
{"formula": "AgCoPuCl6", "space_group": "P-31c", "property": "relaxed structure and formation energy", "method": {"name": "r²SCAN+U (U = 2.3 eV on Co and 1 eV on Pu)", "program": "dft", "known_error": "On 18 oxides and halides of Np and Pu in our tests, each left out of the fit of its elements' energies, it missed measured formation enthalpies by 0.04 eV per atom on average, but, partly against estimated enthalpies, it put some halides 0.05 to 0.27 too low."}, "notes": ["A learned potential took the relaxation's first steps, and DFT finished it. No distortion of lower symmetry was looked for, except any that an order of spins or orbitals brings, so the crystal may be unstable against one.", "The values with spin–orbit coupling rest on a further run, with no atom moved and the spins started along c. All the others leave it out.", "The hull is built from a list of measured and predicted phases of these elements, in the same method. Most of those were relaxed by a learned potential and then loosely by DFT, which in a few left the potential's cell as it was.", "The energies of the metals with a U, and of O₂, F₂ and Cl₂, each have a shift that is fitted to measured formation enthalpies.", "The density takes Pu's mass number as 244.", "The formation energy is relative to fcc Ag, Co's fitted energy, Pu's fitted energy and Cl₂'s fitted energy.", "Our list of phases has no other structure of this formula, so none was compared.", "The moments on plutonium are the spins alone, without the orbital moment, which opposes the spin and is usually as large or larger. The real moments on plutonium, and their order, may be quite different, or they may vanish. With five 5f electrons plutonium's real moment is about 1 μB at most, and with six it is zero, so a larger spin here doesn't mean a larger real moment.", "Plutonium has no stable isotope, so this crystal is radioactive.", "The formation energy isn't corrected for spin–orbit coupling.", "In our tests on five chlorides and bromides, the gap in r²SCAN with a U was up to 1.5 eV too narrow.", "With spin–orbit coupling a gap in r²SCAN+U is usually too narrow, so it needn't be nearer the real one than the gap without.", "r²SCAN+U can choose the wrong magnetic order, or give one to a crystal that really has none."], "caution": "Some of these results are doubtful; see the notes after them.", "structure": {"cell": {"a": 6.662, "c": 11.829}, "sites": [["Ag", "2b", 0, 0, 0], ["Co", "2c", "1/3", "2/3", 0.25], ["Pu", "2d", "2/3", "1/3", 0.25], ["Cl", "12i", 0.0307, 0.3619, 0.1299]], "relaxed_in": "r²SCAN+U (U = 2.3 eV on Co and 1 eV on Pu)", "before_relaxation": {"source": "a calculated one from the Alexandria database", "space_group": "P-31c", "cell": {"a": 6.487, "c": 12.377}, "sites": [["Ag", "2b", 0, 0, 0], ["Co", "2c", "1/3", "2/3", 0.25], ["Pu", "2d", "2/3", "1/3", 0.25], ["Cl", "12i", 0.0268, 0.3607, 0.1324]]}}, "values": {"formation_energy_eV_per_atom": -1.545, "energy_above_hull_meV_per_atom": 47, "band_gap_eV": 1.89, "gap_is_direct": true, "least_direct_gap_eV": 1.89, "density_g_per_cm3": 4.55, "volume_Å3_per_atom": 25.26, "magnetic_order": "antiferromagnetic", "kind_of_order_is_decided_in_this_method": true, "net_moment_μB_per_formula_unit": 0.0, "band_gap_with_spin_orbit_eV": 1.66, "dimensions_of_bonding": 3, "is_polar": false, "nearest_neighbours_Å": {"Co–Cl": 2.47, "Pu–Cl": 2.73, "Ag–Cl": 2.78}, "neighbours": {"Ag": "6 Cl at 2.78 Å [AgCl₆ octahedron]", "Co": "6 Cl at 2.47 Å [CoCl₆ octahedron]", "Pu": "6 Cl at 2.73 Å [PuCl₆ octahedron, angles 80 to 95°]", "Cl": "1 Co at 2.47 Å, 1 Pu at 2.73 Å and 1 Ag at 2.78 Å"}, "shortest_distances_of_other_pairs_Å": {"Co–Pu": 3.85}, "lowest_mixture_of_other_formulas": [{"formula": "PuCl3", "space_group": "P6_3/m", "share_of_atoms": 0.444, "formation_energy_eV_per_atom": -2.461, "structure_is_from": "the Materials Project"}, {"formula": "CoCl2", "space_group": "R-3m", "share_of_atoms": 0.333, "formation_energy_eV_per_atom": -1.074, "structure_is_from": "the Materials Project"}, {"formula": "AgCl", "space_group": "Fm-3m", "share_of_atoms": 0.222, "formation_energy_eV_per_atom": -0.63, "structure_is_from": "the Materials Project"}], "energy_above_that_mixture_meV_per_atom": 47}, "notes_on_the_results": {"notes": ["Through its 6 Cl, Ag shares corners with 6 Co and 6 Pu. Through its 6 Cl, Co shares edges with 3 Pu, and corners with 6 Ag. Through its 6 Cl, Pu shares edges with 3 Co, and corners with 6 Ag.", "An order of the f orbitals strains the crystal by up to 0.5% and shifts atoms by up to 0.01 Å, which is averaged out in the structure that is given.", "Occupations of the d and f shells' natural orbitals, out of 1 for each spin, with U = 2.3 eV on Co and 1 eV on Pu: Co, majority 1.00 × 5 and minority 0.99 × 2, 0.13 × 2, 0.04; Pu, majority 1.00, 0.99 × 4, 0.08, 0.06 and minority 0.05, 0.04, 0.03, 0.02, 0.01 × 2, 0.00. These 5f orbitals are found without spin–orbit coupling, which would mix them, so the real states are combinations of them.", "The electrons with a U may settle in several states, and this is the lowest that a search found in this cell. The orbitals with a U have less symmetry than the starting structure, and the atoms were free to follow.", "The band gap is direct, at M. The valence bands are as high at Γ, to within 0.01 eV."]}, "run_times": {"relaxation_and_ground_state": ["The learned potential PET-OMat, first guess at the structure, which DFT may not use (18 atoms): 13 s on 4 vCPUs (AMD EPYC).", "r²SCAN+U single point, 18 runs (18 atoms, spin-polarised): from 56 s (18 k-points, light settings) to 5.6 min (32 k-points) on 4 vCPUs (Intel Xeon), summing to 38 min.", "r²SCAN+U single point, 18 runs (spin-polarised): from 38 s (36 atoms, 9 k-points, light settings) to 4.6 min (18 atoms, 32 k-points) on 16 vCPUs (Intel Xeon), summing to 27 min.", "r²SCAN+U search for the lowest filling of the orbitals, 3 runs (18 atoms, 12 k-points, spin-polarised, light settings): 1.8 to 25 min each on 4 vCPUs (Intel Xeon), summing to 51 min.", "r²SCAN+U single point, with its SCF unconverged (18 atoms, 32 k-points, spin-polarised): 9.8 min on 4 vCPUs (Intel Xeon).", "r²SCAN+U relaxation, 6 runs (18 atoms, spin-polarised): from 1.9 min (108 k-points, 2 steps) to 27 min (108 k-points, 4 steps) on 16 vCPUs (Intel Xeon), summing to 48 min.", "r²SCAN+U single point with band energies, 3 runs (18 atoms, spin-polarised): from 51 s (18 k-points, bands at 10 k-points) to 3.8 min (108 k-points, bands at 46 k-points) on 16 vCPUs (Intel Xeon), summing to 8.3 min.", "r²SCAN+U+SOC single point with band energies, 2 runs (18 atoms, 18 k-points): 6.5 min (bands at 10 k-points) and 40 min (with a search for the band edges over many further k-points) on 16 vCPUs (Intel Xeon).", "Together these used 41 vCPU-hours."]}}